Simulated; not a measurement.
{"formula": "BaSr2Zn9", "space_group": "R-3m", "property": "optical response and colour of a metal", "method": {"name": "r²SCAN", "program": "dft", "known_error": "In our tests on 21 metals, its reflectance near 633 nm missed the measured one by 4 percentage points in the median, but by 19 to 28 in copper, TiN and AuAl₂, and in an earlier test by 38 in VN."}, "notes": ["The spectrum is that of independent particles, without local fields or spin–orbit coupling. The free electrons' damping isn't calculated, but taken as 0.1 eV. The transitions between bands are smeared by 0.1 eV, and their lifetimes, which would smooth peaks and dips, are left out.", "A reflectance is a flat surface's at normal incidence, and the colour is that of its mirror reflection in daylight. They and ε are means over polarisations. The film is free-standing and has that mean ε, and the sunlight is AM1.5G. The sphere is far smaller than the wavelength, and a value for a range is a mean over photon energy.", "The lowest plasmon is taken as the first energy at which ε₁ rises through zero with an ε₂ under 2, or under 5 if that zero is sharp. The strongest peak of energy loss can lie far higher. Over 8 eV ε₁ often grazes zero, so the plasmon can be many eV wide, and another zero could have counted. Its energy hasn't been tested against measurement."], "values": {"unscreened_plasma_energy_of_free_electrons_eV": 4.43, "least_unscreened_plasma_energy_over_polarisations_eV": 3.92, "polarisation_of_plasmon_and_onset": "across c", "lowest_plasmon_eV": 10.86, "interband_onset_eV": null, "reflectance_percent": {"450 nm": 60, "550 nm": 65, "633 nm": 78, "650 nm": 79}, "permittivity_at_633_nm": {"ε1": -16, "ε2": 11}, "interband_ε2": {"0.5 eV": 95, "0.75 eV": 76, "1 eV": 58, "1.25 eV": 38, "1.5 eV": 28, "2 eV": 9.9, "3 eV": 8.5, "5 eV": 3.8}, "plasmonic_quality_−ε1/ε2_at_633_nm": 1.5, "colour_CIELAB": {"L*": 86, "a*": 6, "b*": 6, "C*": 9}, "sunlight_absorbed_by_an_opaque_piece_percent": 27, "daylight_through_a_10_nm_film_percent": 34, "width_of_hyperbolic_range_eV": 0.0, "absorption_of_a_small_sphere_in_water_um2_per_um3": {"400 to 700 nm": 21, "700 to 1350 nm": 2.9}, "mean_interband_ε2_from_800_to_2500_nm": 57}, "structure": {"cell": {"a": 5.759, "c": 26.275}, "sites": [["Ba", "3a", 0, 0, 0], ["Sr", "6c", 0, 0, 0.1442], ["Zn", "3b", 0, 0, 0.5], ["Zn", "6c", 0, 0, 0.3348], ["Zn", "18h", 0.1654, 0.8346, 0.2529]], "relaxed_in": "r²SCAN", "starting_structure": "a calculated one from the Alexandria database"}, "ground_state": {"method": "r²SCAN", "program": "dft", "energy_above_hull_meV_per_atom": 72, "magnetic_order": "none"}, "notes_on_the_results": {"notes": ["The free electrons' plasma energy is 4.43 eV (4.7 across c and 3.9 along c). The plasmon is given for light polarised across c, where the crystal conducts best. With the transitions between bands, the lowest plasmon lies at 10.86 eV, where that polarisation's ε₁ rises through zero and ε₂, with the free electrons' part, is 0.67.", "For light polarised across c, the ε₂ of the transitions between bands is already over 1 at 0.3 eV, the lowest energy that is looked at, so no onset is given. A clear window, in which it stays under 1 just above the plasmon, is looked for only where the plasmon lies under 5 eV.", "At 633 nm, depending on the polarisation, it reflects 75% across c and 84% along c, a contrast of 9 points.", "The absorption of a small sphere of it in water has no strong, clear peak between 0.5 and 5 eV, but rises to 143 μm² per μm³ by 5 eV. The sphere's plasmon needs ε₁ near −3.5 and a small ε₂."]}, "run_times": {"this_property": ["r²SCAN single point with independent-particle optics (12 atoms, 256 k-points, 158 bands, k·p interpolation between the k-points): 1.7 min on 4 vCPUs (AMD EPYC)."]}}